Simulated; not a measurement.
{"defect": "interstitial H", "place": "6.8 Å into the amorphous SiO₂ from interface 2, monoclinic ZrO₂(001) over amorphous SiO₂", "stack": "monoclinic ZrO₂(001) on amorphous SiO₂", "series": ["interstitial H in a stack of monoclinic ZrO₂(001) on amorphous SiO₂, by its depth at interface 1, monoclinic ZrO₂(001) under amorphous SiO₂"], "model": "The clean cell has 267 atoms and is 11.6 × 11.7 Å in the plane. It repeats 13 Å of monoclinic ZrO₂ and 14 Å of amorphous SiO₂, with no vacuum. The periodic stack has 13 Å of monoclinic ZrO₂(001), at its own lattice, and 14 Å of amorphous SiO₂, with two abrupt interfaces and no hydrogen. The glass was melted and quenched between the crystal's faces, with springs to keep the crystal whole, on the learned potential NEP89, and then annealed on the learned potential PET-MAD, while a restraint kept the layers from polarising along the normal. This one was chosen from 8 that r²SCAN relaxed, by their energies, gaps, built-in fields and odd coordinations. It was made with Hf, of which Zr then replaced all. r²SCAN aged it by keeping whichever of 419 local disturbances lowered it, and relaxed its atoms and its period. It is one model of many possible local structures.", "method": "Plane-wave PAW DFT in our DFT code, with waves that fade out about a cutoff of 510 eV and end at 561, the one k-point (¼, ¼, ¼) and 0.01 eV of Gaussian smearing. The meta-GGA r²SCAN and the screened hybrid HSE06 each relaxed all the atoms, at a fixed lattice. The learned potential PET-MAD, which knows no charge, relaxed 72 starts near this site and proposed 23 forms. Rough neutral single points, and then the relaxed states' orbitals, suggested which charges could be stable with the Fermi level between about -0.6 and 6.8 eV on HSE06's scale below. No charge past ±4 was tried, nor past ±2 in a cell that differs from the clean one only by an O atom or an added H. r²SCAN relaxed the likeliest forms, and some that were built by rule, with the charge +1, 0 or −1. In each charge that it held, it also relaxed any new form among the lowest two that another learned potential found from those forms and 32 or more distortions. That search had two rounds, whose starts and forms are counted together, repeats included. The second had more and other distortions, and handed up to twice as many forms to r²SCAN. HSE06 relaxed the lowest of them and further starts, with the charge +1, 0 or −1. Each charge's lowest state was then solved again, in every functional, with a free spin and a search for lower electronic states. A charge counts only if it stays at the defect. Its periodic images are removed by this study's own solution of Komsa and Pasquarello's model, with a Gaussian charge and a fitted dipole between layers of calculated permittivity, lined up at the far atoms. As a check, HSE06 relaxed each state again in a cell of twice the area, without that search. A layer's band edges are calculated apart, in the same functional on a k-mesh, and lined up by the potential at its inner atoms. They are the bulk material's, and lack a thin layer's confinement, though a monolayer's are those of the lone sheet. A crystal's have r²SCAN's shift from spin–orbit coupling, which nothing else has, and a glass's lie in the tails of its bands. No energy has vibrations or temperature.", "known_errors": "Against 10 measured levels of dangling bonds at Si and SiC under SiO₂, HSE06 was 0.58 eV off on average (28% of the gap). That failed our check, as it did no better between like cases than predicting no change. On Si its +1/0 levels were on average 0.31 eV too low (28%), and its 0/−1 levels 0.13 eV too high (12%). On SiC those of a C adatom over a second-layer C, which may not be the measured centre, were 2.01 eV too high (62%). Against 46 measured levels of main-group defects in bulk crystals, placed in the middle of such stacks' channels, HSE06 gave a value for 43, and was 0.13 eV off on average (7% of the gap). That missed our marks, but beat predicting no change between like cases. Against 24 measured levels of transition metals placed likewise, HSE06 was 0.18 eV off on average (13% of the gap). That passed our check. Against 9 measured levels in insulators, which are less surely assigned, HSE06 gave a value for 7, and was 0.54 eV off on average (8% of the insulator's calculated gap), mostly too low. That missed our marks, but beat predicting no change between like cases. Against 36 measured valence offsets at insulators, HSE06 was 0.73 eV off on average (36% of their size), mostly too low. That missed our marks, but beat predicting no change between like cases. HSE06's isotropic hyperfine couplings were a median of 22% from 9 measured ones. That missed our marks, but beat predicting no change between like cases. A 4×4 k-mesh moved r²SCAN's formation energies of seven defects by up to 0.03 eV (about 1%) in a stack on Si that is 12 Å wide, and a Si vacancy's by 0.18 eV (about 5%) in one of 11 Å. The search for forms had one round unless the method says two, and it can miss a lower one, above all in a glass. After one round, a harder search put some charge over 0.1 eV lower in r²SCAN in 18 of 70 random defects, by 0.55 eV on average (19% of those formation energies) and up to 1.3. After two, a third round did so in 8 of 50 others, by 0.47 eV on average (23% of those formation energies) and up to 1.0. A state with fewer than two unpaired electrons had our DFT code's light search for lower electronic states, and its standard one lowered none of 180 such states. In 139 defects, VASP's r²SCAN levels on the same structures differed by 0.02 eV on average (0.8% of the first layer's HSE06 gap).", "notes": ["The defect may have further levels in its own layer's wider gap, since a charge whose orbital lies in the bands of monoclinic ZrO₂ can't be kept on it here.", "In charge +1 it lies 4.9 Å into the amorphous SiO₂ from interface 1, monoclinic ZrO₂(001) under amorphous SiO₂."], "conventions": "Edges, levels and orbitals count from each functional's own valence edge of monoclinic ZrO₂, where that layer comes nearest to the defect. A formation energy has the Fermi level there, and exchanges atoms with H₂ molecules. Atoms keep their numbers in the clean stack. The near atoms' places count from the defect's centre, with z across the layers. Each is at its periodic image nearest that, so a bond may cross the cell's edge. An IAO charge is an atom's charge in our DFT code's intrinsic atomic orbitals. A distortion includes any shift of whole layers against each other, which so small a cell can exaggerate.", "band_edges_eV": {"HSE06": {"monoclinic ZrO₂": {"valence": 0.0, "conduction": 5.21}, "amorphous SiO₂": {"valence": -0.6, "conduction": 6.87}}, "HISS": {"monoclinic ZrO₂": {"valence": 0.0, "conduction": 6.04}, "amorphous SiO₂": {"valence": -0.68, "conduction": 7.87}}, "TASK": {"monoclinic ZrO₂": {"valence": 0.0, "conduction": 4.91}, "amorphous SiO₂": {"valence": -0.52, "conduction": 7.98}}, "r²SCAN": {"monoclinic ZrO₂": {"valence": 0.0, "conduction": 4.15}, "amorphous SiO₂": {"valence": -0.45, "conduction": 5.91}}, "G₀W₀ from HSE06, in the bulk crystal, on HSE06's scale, with no like correction to the defect's levels": {"known_error": "G₀W₀'s edges aren't shown to be better than the hybrids'. It has no vertex terms or vibrations, its gap of Si is 1.41 eV, or 26% over the 1.12 measured at room temperature, and a start from r²SCAN made seven crystals' gaps 6 to 15% narrower.", "monoclinic ZrO₂": {"valence": -0.73, "conduction": 5.27}}}, "lowest held charges as the Fermi level rises through the gap of monoclinic ZrO₂": {"HSE06": ["+1", "−1"], "HISS": ["+1", "−1"], "TASK": ["+1", "−1"], "r²SCAN": ["+1", "−1"]}, "charge_transition_levels": [{"charges": "+1/0", "eV": {"HSE06": 4.94, "HISS": 5.54, "TASK": 4.39, "r²SCAN": 4.08}, "against monoclinic ZrO₂": {"in the gap": ["HSE06", "HISS", "TASK", "r²SCAN"]}, "in_HSE06": {"both_charges_can_be_the_lowest": false, "mass_weighted_distortion_angstrom_root_u": 3.5, "note": "The two charges differ in their bonds, so the distortion and any relaxation energy include that rebonding, which may have a barrier.", "from the edges of monoclinic ZrO₂, eV": {"over_valence": 4.94, "under_conduction": 0.27}, "from the edges of amorphous SiO₂, eV": {"over_valence": 5.54, "under_conduction": 1.93}, "eV in a cell of twice the area": 4.92}}, {"charges": "+1/−1", "eV": {"HSE06": 4.32, "HISS": 5.0, "TASK": 3.89, "r²SCAN": 3.51}, "against monoclinic ZrO₂": {"in the gap": ["HSE06", "HISS", "TASK", "r²SCAN"]}, "in_HSE06": {"both_charges_can_be_the_lowest": true, "mass_weighted_distortion_angstrom_root_u": 9.1, "note": "The two charges differ in their bonds, so the distortion and any relaxation energy include that rebonding, which may have a barrier.", "from the edges of monoclinic ZrO₂, eV": {"over_valence": 4.32, "under_conduction": 0.89}, "from the edges of amorphous SiO₂, eV": {"over_valence": 4.92, "under_conduction": 2.55}, "eV in a cell of twice the area": 4.32}}, {"charges": "0/−1", "eV": {"HSE06": 3.69, "HISS": 4.46, "TASK": 3.39, "r²SCAN": 2.95}, "against monoclinic ZrO₂": {"in the gap": ["HSE06", "HISS", "TASK", "r²SCAN"]}, "in_HSE06": {"both_charges_can_be_the_lowest": false, "mass_weighted_distortion_angstrom_root_u": 8.6, "note": "The two charges differ in their bonds, so the distortion and any relaxation energy include that rebonding, which may have a barrier.", "from the edges of monoclinic ZrO₂, eV": {"over_valence": 3.69, "under_conduction": 1.51}, "from the edges of amorphous SiO₂, eV": {"over_valence": 4.3, "under_conduction": 3.17}, "at the fixed atoms of charge −1": {"vertical_level_eV": 0.73, "relaxation_energy_eV": 2.97}, "eV in a cell of twice the area": 3.73}}], "U = E(q+1) + E(q−1) − 2E(q), in eV, by q": {"0": {"HSE06": -1.24, "HISS": -1.09, "TASK": -1.0, "r²SCAN": -1.12}}, "charge_states": [{"charge": "+1", "formation_energy_eV": {"HSE06": -2.59, "HISS": -3.21, "r²SCAN": -1.8}, "in_HSE06": {"net_spin_moment_mu_B": 0, "atoms": [{"atom": "H268", "bonds_angstrom": {"O256": 0.973}, "iao_charge": 0.44}], "new_bonds_angstrom": {"O256–H268": 0.97}, "largest_move_of_a_host_atom_angstrom": {"within 5 Å": 0.2, "beyond": 0.13}, "included_correction_for_periodic_images_eV": 0.14, "near_atoms_angstrom": {"H268": [-0.96, -0.52, -1.95], "O228": [1.35, 2.1, 0.13], "O201": [-2.68, 0.22, -0.71], "O147": [0.37, -2.55, 1.07], "O210": [-2.03, -1.96, 0.46], "O256": [-0.45, -0.61, -2.77], "Si154": [-1.09, -2.39, 1.72], "O196": [2.23, -0.81, -2.23], "O150": [-1.12, -1.19, 2.82], "O140": [0.67, -2.76, -1.62], "Si158": [2.8, 1.61, 0.7], "Si185": [1.35, -3.03, -0.11], "Si160": [0.95, -1.63, -2.75], "O254": [3.34, 0.39, -0.18], "Si176": [-3.27, -0.98, 0.24], "Si170": [0.67, 3.3, -0.73], "O250": [2.73, -2.18, -0.09]}}, "change of HSE06's formation energy in a cell of twice the area, eV": 0.01, "higher_forms_without_the_electronic_search": {"r²SCAN": [{"eV_higher": 0.35, "net_spin_moment_mu_B": 0, "new_bonds_angstrom": {"Si155–O260": 1.86, "O256–H268": 0.96}, "broken_bonds_angstrom": {"Si155–O256": 2.89}}, {"eV_higher": 0.4, "net_spin_moment_mu_B": 0, "new_bonds_angstrom": {"O201–H268": 0.99}}, {"eV_higher": 0.46, "net_spin_moment_mu_B": 0, "new_bonds_angstrom": {"O210–H268": 0.98}}, {"eV_higher": 0.52, "net_spin_moment_mu_B": 0, "new_bonds_angstrom": {"O228–H268": 0.97}}]}}, {"charge": "0", "formation_energy_eV": {"HSE06": 2.35, "HISS": 2.33, "r²SCAN": 2.28}, "in_HSE06": {"net_spin_moment_mu_B": 1, "atoms": [{"atom": "H268", "bonds_angstrom": {}, "iao_charge": 0.01}], "largest_move_of_a_host_atom_angstrom": {"within 5 Å": 0.05, "beyond": 0.02}, "hirshfeld_spins": {"H268": 0.81}, "hyperfine_couplings_MHz": [{"atom": "H268", "isotope": "H-1", "isotropic": 1459.3, "principal_values": [1457.8, 1459.3, 1460.9]}, {"atom": "O228", "isotope": "O-17", "isotropic": -17.3, "principal_values": [-23.3, -14.4, -14.3]}, {"atom": "O147", "isotope": "O-17", "isotropic": -5.2, "principal_values": [-9.8, -3.0, -2.9]}, {"atom": "Si154", "isotope": "Si-29", "isotropic": 0.8, "principal_values": [-0.2, 1.2, 1.2]}], "localised_orbitals": [{"eV": 0.25, "spin": "up", "filling": 1.0, "share_on_the_near_atoms": 0.94, "largest_shares": {"H268": 0.76}}], "included_correction_for_periodic_images_eV": 0.0, "near_atoms_angstrom": {"H268": [0.0, 0.0, 0.0], "O228": [1.36, 2.18, 0.14], "O147": [0.34, -2.56, 1.08], "O210": [-2.08, -1.92, 0.5], "O201": [-2.79, 0.34, -0.61], "O256": [-0.34, -0.49, -2.86], "Si154": [-1.12, -2.37, 1.71], "O140": [0.65, -2.69, -1.63], "Si185": [1.32, -2.97, -0.15], "O150": [-1.13, -1.19, 2.84], "Si160": [0.89, -1.53, -2.78], "Si158": [2.8, 1.65, 0.67], "O196": [2.26, -0.82, -2.3], "O254": [3.33, 0.44, -0.23], "O250": [2.69, -2.1, -0.08], "Si176": [-3.31, -0.92, 0.25], "Si170": [0.66, 3.35, -0.76]}}, "change of HSE06's formation energy in a cell of twice the area, eV": 0.0}, {"charge": "−1", "formation_energy_eV": {"HSE06": 6.04, "HISS": 6.79, "r²SCAN": 5.23}, "in_HSE06": {"net_spin_moment_mu_B": 0, "atoms": [{"atom": "H268", "bonds_angstrom": {"Si176": 1.494}, "iao_charge": -0.23}], "new_bonds_angstrom": {"Si176–H268": 1.49}, "largest_move_of_a_host_atom_angstrom": {"within 5 Å": 0.79, "beyond": 0.4}, "localised_orbitals": [{"eV": 1.01, "spin": "both", "filling": 1.0, "share_on_the_near_atoms": 0.93, "largest_shares": {"O201": 0.35, "O257": 0.27, "O222": 0.18}}, {"eV": 1.9, "spin": "both", "filling": 1.0, "share_on_the_near_atoms": 0.97, "largest_shares": {"H268": 0.42, "O201": 0.33, "O222": 0.08}}], "included_correction_for_periodic_images_eV": 0.15, "near_atoms_angstrom": {"O228": [1.31, 2.14, 0.09], "O147": [0.25, -2.53, 1.02], "O210": [-2.15, -1.64, 0.59], "O201": [-2.61, -0.08, -1.25], "O256": [-0.36, -0.35, -3.0], "Si154": [-1.21, -2.29, 1.68], "O140": [0.56, -2.6, -1.69], "Si185": [1.23, -2.94, -0.21], "H268": [-2.95, 1.02, 0.7], "Si158": [2.75, 1.64, 0.65], "Si160": [0.83, -1.43, -2.82], "O196": [2.21, -0.75, -2.31], "Si176": [-3.24, -0.4, 0.35], "O254": [3.3, 0.42, -0.22], "O250": [2.63, -2.12, -0.15], "O150": [-1.1, -1.27, 2.97], "Si170": [0.6, 3.3, -0.79]}}, "change of HSE06's formation energy in a cell of twice the area, eV": 0.03, "higher_forms_without_the_electronic_search": {"r²SCAN": [{"eV_higher": 0.15, "net_spin_moment_mu_B": 0, "new_bonds_angstrom": {"Si160–H268": 1.5}}, {"eV_higher": 0.3, "net_spin_moment_mu_B": 0, "new_bonds_angstrom": {"Si167–H268": 1.5}}, {"eV_higher": 0.39, "net_spin_moment_mu_B": 0, "new_bonds_angstrom": {"Si185–H268": 1.55}}, {"eV_higher": 0.46, "net_spin_moment_mu_B": 0, "new_bonds_angstrom": {"Si176–H268": 1.54}}, {"eV_higher": 0.51, "net_spin_moment_mu_B": 0, "new_bonds_angstrom": {"Si154–H268": 1.52}}, {"eV_higher": 0.6, "net_spin_moment_mu_B": 0, "new_bonds_angstrom": {"Si153–H268": 1.51}}]}}], "agreement_of_the_functionals": {"formation_energies_of_one_sign": "3 of 3"}, "run_times": ["r²SCAN relaxation in our DFT code, 28 runs (267 to 268 atoms): 86 to 4,186 s each on 16 vCPUs (AMD EPYC, AMD EPYC 9755, Intel Xeon, Intel Xeon 6975P-C, Intel Xeon Platinum 8488C).", "search of the defect's forms with the learned potential PET-MAD, 2 runs (268 atoms): 712 to 720 s each on 16 vCPUs (AMD EPYC).", "r²SCAN single point with a search for lower states in our DFT code, 4 runs (267 to 268 atoms): 256 to 736 s each on 16 vCPUs (AMD EPYC, Intel Xeon).", "r²SCAN rough single points on the proposed forms in our DFT code, 6 runs (268 atoms): 136 to 471 s each on 16 vCPUs (AMD EPYC, Intel Xeon).", "relaxations with a learned potential, and not DFT, 6 runs (268 atoms): 8 to 19 s each on one shared H100.", "HSE06 relaxation in our DFT code, 3 runs (267 to 268 atoms): 496 to 1,615 s each on 16 vCPUs (AMD EPYC, Intel Xeon).", "HSE06 single point with a search for lower states in our DFT code, 6 runs (267 to 268 atoms): 864 to 6,968 s each on 32 vCPUs (AMD EPYC, Intel Xeon).", "HSE06 relaxation in our DFT code (268 atoms): 540 s on 32 vCPUs (AMD EPYC).", "HISS single point with a search for lower states in our DFT code, 3 runs (268 atoms): 1,045 to 2,096 s each on 32 vCPUs (AMD EPYC, Intel Xeon).", "HISS single point with a search for lower states in our DFT code (267 atoms): 72 s on one H100.", "TASK single point with a search for lower states in our DFT code, 4 runs (267 to 268 atoms): 221 to 977 s each on 16 vCPUs (AMD EPYC, Intel Xeon).", "HSE06 relaxation in our DFT code (534 atoms): 2,003 s on 60 vCPUs (Intel Xeon).", "HSE06 relaxation in our DFT code, 3 runs (535 atoms): 46 to 102 s each on one H100."]}